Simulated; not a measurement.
{"formula": "ScNi2IrB", "space_group": "P4/mmm", "property": "magnetic ground state among collinear orders", "method": {"name": "r²SCAN", "program": "dft", "known_error": "On metals of V to Ni other than oxides and halides in our tests, it told rightly whether a magnet has a net moment or is an antiferromagnet in 82 of 96, made strong magnets' net moments 14% too large on average, and gave moments to 13 of 22 that have no magnetic order. Its competing phases and elements may have used any of our builds. Put on one zero, their energies agreed within 0.13 meV per atom in nine of ten, but about one magnetic run in fifty ended in another state."}, "notes": ["The moments are spins alone, and a site's is that within a sphere whose radius is about 0.4 of its atom's shortest bond.", "The values with spin–orbit coupling rest on a further run, with no atom moved and the spins started along c. All the others leave it out.", "Plain r²SCAN's moments in the antiferromagnetic metals that we tested were about right where the measured ones are large, but 1 to 2 μB too high where those are about 2 μB or less. Plain r²SCAN also gives moments, small or large, to many metals that have no magnetic order."], "caution": "Some of these results are doubtful; see the notes after them.", "values": {"magnetic_order": "antiferromagnetic", "kind_of_order_is_decided_in_this_method": true, "net_moment_μB_per_formula_unit": 0.0, "site_moments_μB": {"Ni": [0.31, -0.31]}, "with_spin_orbit": {"sizes_of_spin_moments_μB": {"Ni": 0.26}}, "without_it_on_the_same_k_points": {"sizes_of_spin_moments_μB": {"Ni": 0.23}}, "list_of_orders": [{"order": "the ground state's order (spins opposed in all of the Ni–Ni pairs at 2.78 Å)", "energy_meV_per_magnetic_atom": -8.8}, {"order": "parallel spins (0.1 μB on Ni)", "energy_meV_per_magnetic_atom": -0.8}, {"order": "no moments", "energy_meV_per_magnetic_atom": 0}]}, "structure": {"cell": {"a": 3.929, "c": 4.06}, "sites": [["Sc", "1a", 0, 0, 0], ["Ni", "2e", 0, 0.5, 0.5], ["Ir", "1c", 0.5, 0.5, 0], ["B", "1d", 0.5, 0.5, 0.5]], "relaxed_in": "r²SCAN", "starting_structure": "a calculated one from the Alexandria database"}, "ground_state": {"method": "r²SCAN", "program": "dft", "energy_above_hull_meV_per_atom": 99}, "notes_on_the_results": {"notes": ["By their coarse meshes of k-points, the list's energies can be several meV off.", "Spins are opposed in all of the Ni–Ni pairs at 2.78 Å and in none at 3.93 Å. The spins form alternating (100) layers, 2.0 Å apart. Only some starts reach its moments, and DFT often gives such a metal moments that the real one lacks, so this one's may not be real.", "This is the lowest state found from eight collinear starts. The list's distances and energies, per Ni, are from rougher runs with fewer k-points, on the structure relaxed from parallel spins. With the two compared states relaxed and with the full k-points, this state lies 6.1 meV per Ni below the state without moments."]}}